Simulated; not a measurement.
{"formula": "LaScTeO6", "space_group": "P-31c", "property": "lattice thermal conductivity", "of": {"temperature_K": 600}, "method": {"name": "the phonons' Boltzmann equation with three-phonon, four-phonon and isotope scattering, and wave-like tunnelling between branches, on forces from r²SCAN", "program": "The DFT code, phono3py 4.13 and FourPhonon 1.3, with our own scripts for the force constants", "known_error": "In our test of r²SCAN near 300 K on 44 crystals that are bonded in three dimensions, it lay typically 13% above single crystals' measured values and 50% above polycrystals', and one in ten was off by a factor of 2."}, "notes": ["The crystal is taken as perfectly ordered, and any mixing of its elements on one kind of site, as in a solid solution, would usually lower the conductivity, and greatly if their masses differ widely.", "The conductivity is a mean over directions, for the perfect lattice as it is at 0 K, whether or not that survives to this temperature.", "The force constants were fitted to the forces in 78 randomly displaced supercells, with Born charges found by perturbation theory with r²SCAN.", "The strongest bonds set the cubic forces' share, which says little of a loosely held atom.", "The carriers' medians are weighted by the heat that each mode carries, and that of the free path needn't be the product of the other two. These medians follow whichever modes still carry the heat, so more scattering can raise them.", "Branches are counted from the lowest at each wavevector.", "The phonons' mesh has 405 wavevectors, and a listed mode's share of the heat is that of all its equivalent wavevectors together. The modes nearest Γ also stand for the longer waves that the mesh misses, so their shares, and those of the lowest frequencies, depend on the mesh.", "Tunnelling between branches is in the conductivity, and is left out of the shares of the heat and of the medians.", "Wavevectors q are in the reciprocal axes of the conventional cell.", "The values leave out spin–orbit coupling.", "The remaining notes are on the crystal's structure and ground state.", "The gap in r²SCAN is typically 20 to 30% too narrow, by our tests."], "caution": "Some of these results are doubtful; see the notes after them.", "values": {"conductivity_W_per_m_K": 3.0, "conductivity_by_axis_W_per_m_K": {"a": 3.2, "b": 3.2, "c": 2.6}, "isotopically_pure_conductivity_W_per_m_K": 3.0, "conductivity_in_100_nm_grains_W_per_m_K": 2.6, "conductivity_by_axis_within_one_100_nm_grain_W_per_m_K": {"a": 2.8, "b": 2.8, "c": 2.3}, "frequency_below_which_heat_is_carried_in_100_nm_grains_cm-1": {"50%": 70, "90%": 312}, "percent_of_heat_by_the_lowest_three_branches_in_100_nm_grains": 57, "lattice_thermal_diffusivity_mm2_per_s": 1.1, "isochoric_heat_capacity_MJ_per_m3_K": 2.71, "heat_carriers": {"median_free_path_nm": 9.3, "median_speed_km_per_s": 2.7, "median_lifetime_ps": 3.5, "percent_of_heat_capacity_that_carries_half_the_heat": 1.5}, "frequency_below_which_heat_is_carried_cm-1": {"50%": 63, "90%": 299}, "percent_of_heat_by_frequency_cm-1": {"0 to 50": 27, "50 to 100": 49, "100 to 150": 7, "150 to 200": 3, "200 to 250": 3, "250 to 300": 2, "300 to 350": 5, "over 350": 5}, "percent_of_heat_by_branch": {"1": 22, "2": 21, "3": 20, "4": 6, "5": 6, "6": 2, "7 to 54": 22}, "modes_that_carry_the_most_heat": [{"branch": 3, "at": "q = (1/9, 0, 0)", "equivalent_wavevectors": 6, "frequency_cm-1": 53, "speed_km_per_s": 6.3, "lifetime_ps": 9.0, "percent_of_heat": 6.5}, {"branch": 1, "at": "q = (1/9, 0, 1/5)", "equivalent_wavevectors": 12, "frequency_cm-1": 31, "speed_km_per_s": 3.0, "lifetime_ps": 23, "percent_of_heat": 6.1}, {"branch": 3, "at": "q = (1/9, 0, 1/5)", "equivalent_wavevectors": 12, "frequency_cm-1": 63, "speed_km_per_s": 5.7, "lifetime_ps": 4.5, "percent_of_heat": 4.2}, {"branch": 2, "at": "q = (1/9, 0, 1/5)", "equivalent_wavevectors": 12, "frequency_cm-1": 33, "speed_km_per_s": 3.6, "lifetime_ps": 11, "percent_of_heat": 4.1}, {"branch": 2, "at": "q = (1/9, 0, 0)", "equivalent_wavevectors": 6, "frequency_cm-1": 31, "speed_km_per_s": 3.8, "lifetime_ps": 12, "percent_of_heat": 3.0}, {"branch": 3, "at": "q = (0, 0, 1/5)", "equivalent_wavevectors": 2, "frequency_cm-1": 35, "speed_km_per_s": 5.2, "lifetime_ps": 18, "percent_of_heat": 2.5}, {"branch": 1, "at": "q = (1/9, 0, 0)", "equivalent_wavevectors": 6, "frequency_cm-1": 21, "speed_km_per_s": 2.5, "lifetime_ps": 20, "percent_of_heat": 2.1}, {"branch": 2, "at": "q = (1/9, 1/9, 0)", "equivalent_wavevectors": 6, "frequency_cm-1": 46, "speed_km_per_s": 3.3, "lifetime_ps": 10, "percent_of_heat": 1.4}], "heat_capacity_weighted_anharmonic_linewidth_percent_of_frequency": 3.0, "cubic_forces_at_classical_thermal_displacements_percent_of_harmonic": 20, "four_phonon_percent_of_heat_carrying_phonons_scattering": 8, "tunnelling_percent_of_conductivity": 14}, "structure": {"cell": {"a": 5.348, "c": 10.247}, "sites": [["La", "2b", 0, 0, 0], ["Sc", "2c", "1/3", "2/3", 0.25], ["Te", "2d", "2/3", "1/3", 0.25], ["O", "12i", 0.0249, 0.3809, 0.6437]], "relaxed_in": "r²SCAN", "starting_structure": "a calculated one from the Alexandria database"}, "ground_state": {"method": "r²SCAN", "program": "dft", "energy_above_hull_meV_per_atom": 7, "magnetic_order": "none"}, "notes_on_the_results": {"notes": ["The conductivity would be 8% higher without four-phonon scattering, and unchanged in the relaxation-time approximation.", "Our own correction for the longest sound waves, which phono3py's mesh samples poorly, gives 10% of the conductivity.", "The grains' walls are taken to scatter every phonon. The conductivity in grains includes 0.43 W/(m K) of tunnelling, which was calculated again with the walls' scattering added to the modes' widths. The values by axis within one grain include tunnelling.", "Tunnelling isn't calculated again for the mean values without four-phonon scattering and with one isotope of each element, but is held at 0.43 W/(m K).", "By the fitted force constants, the lowest optical mode at Γ is 91 cm⁻¹, moving the atoms mostly perpendicular to c, with 48% of its kinetic energy on Te, 36% on O and 16% on Sc; and the lowest mode of the waves that double the cell, at M, is 19 cm⁻¹, moving the atoms mostly perpendicular to c, with 61% of its kinetic energy on La, 16% on O, 11% on Sc and 11% on Te. Under 40 cm⁻¹ the fit can be off by tens of cm⁻¹, and can hide a weak instability. A mode can be low because its atoms are heavy, so these shares needn't show which atom is held most loosely.", "A separate calculation of its harmonic spectrum, by frozen waves, found no imaginary mode at its own wavevectors."]}, "run_times": {"this_property": ["Drawing of randomly displaced supercells: 2 s on 4 vCPUs (AMD EPYC).", "r²SCAN single point, 76 runs: from 8 s (54 atoms, 2×2×2 k-mesh) to 27 s (90 atoms, 2×2×2 k-mesh) on 16 vCPUs (AMD EPYC), summing to 19 min.", "r²SCAN single point, 6 runs (54 atoms, 6 k-points): 22 to 33 s each on 4 vCPUs (AMD EPYC), summing to 2.7 min.", "r²SCAN DFPT permittivity and Born charges with their ground state (18 atoms, 48 k-points, further k-points of its own for the field's response): 14 s on 16 vCPUs (AMD EPYC).", "phono3py and FourPhonon, phonon Boltzmann transport with three-phonon scattering and randomly sampled four-phonon processes, after a fit of force constants to given forces (18 atoms, 405 three-phonon q-points): 3.4 min on 16 vCPUs (Intel Xeon).", "Together these used 6.3 vCPU-hours."]}}